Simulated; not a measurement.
{"formula": "Y4Pd3Al16", "space_group": "P4/mmm", "property": "orbital make-up of the electronic states", "method": {"name": "r²SCAN, with Löwdin's projections of the states", "program": "our DFT code", "known_error": "In our tests on 61 crystals, our DFT code and VASP agreed within 0.05 eV on a centre and 1 point on a share nine times in ten, but another choice of orbitals often changes a share by 10 to 60% of itself, and typically moves a centre by 0.1 eV, or by 0.3 for an early metal's d and 0.7 for a metal's p."}, "notes": ["Our DFT code projects the states on free atoms' orbitals, made orthogonal by Löwdin's method, and our own script averages over energy, so counts and shares are approximate.", "A shell's centre is the mean energy of the middle 80% of its filled states, over all its element's atoms, and its marks are the means around their 10% and 90% points. Its count includes its share of the bonds, so a formally empty shell has one too.", "Energies are from the Fermi level, and states are counted down to −12 eV, or −17 for Y 4d and Al 3p. A shell may have gaps between its marks, so its centre is a mean and needn't be a level. Weight in a distant band can pull a mark far out, and the centre too.", "Densities of states are of both spins, and are converged to about 5%, except beside narrow peaks and in dips. Those at the Fermi level are averaged over about 0.1 eV, so beside a steep edge they take in its tail.", "The rest of the states lies in shells that aren't named, such as most elements' outer s, or in no orbital, as between the atoms. Most metals' empty p shells aren't projected on, so their neighbours' counts and shares take in part of that weight.", "The d shell of Y is wide enough to take in part of the neighbours' states, so its weight in the filled states and at the Fermi level can be too high."], "values": {"filled_shells": {"Y 4d": {"electrons_per_atom": 2.5, "centre_eV": -2.73, "lower_mark_eV": -6.2, "upper_mark_eV": -0.7}, "Pd 4d": {"electrons_per_atom": 9.3, "centre_eV": -4.8, "lower_mark_eV": -6.0, "upper_mark_eV": -3.2}, "Al 3p": {"electrons_per_atom": 2.1, "centre_eV": -3.58, "lower_mark_eV": -7.4, "upper_mark_eV": -1.1}}, "states_at_the_fermi_level_per_eV_per_atom": 0.19, "mean_states_per_eV_per_atom_in_ranges_from_the_fermi_level": {"−1.5 to 0 eV": 0.27, "−0.3 to 0 eV": 0.17, "0 to 0.3 eV": 0.27, "0 to 1.5 eV": 0.37}, "shares_at_the_fermi_level_percent": {"Al 3p": 48, "Y 4d": 30, "Pd 4d": 6, "the rest": 17}, "states_at_the_fermi_level_per_eV_per_atom_of_its_element": {"Y 4d": 0.32, "Pd 4d": 0.085, "Al 3p": 0.13}}, "structure": {"cell": {"a": 6.153, "c": 11.162}, "sites": [["Y", "4i", 0, 0.5, 0.1887], ["Pd", "1a", 0, 0, 0], ["Pd", "2e", 0, 0.5, 0.5], ["Al", "2g", 0, 0, 0.227], ["Al", "2h", 0.5, 0.5, 0.197], ["Al", "4j", 0.2865, 0.2865, 0], ["Al", "8r", 0.2549, 0.2549, 0.3771]], "relaxed_in": "r²SCAN", "starting_structure": "a calculated one from the Alexandria database"}, "ground_state": {"method": "r²SCAN", "program": "our DFT code", "energy_above_hull_meV_per_atom": 23, "magnetic_order": "none"}, "notes_on_the_results": {"notes": ["Within 1.5 eV of the Fermi level the density of states, per eV and atom and averaged over about 0.1 eV, is highest (0.50) at +0.80 eV. Within 1.5 eV of the Fermi level it is lowest (0.17) at −0.20 eV."]}, "run_times": {"this_property": ["Our DFT code, r²SCAN single point with density of states (23 atoms, 144 k-points, 726-point k-mesh for the density of states): 33 s on 16 vCPUs (AMD EPYC)."]}}